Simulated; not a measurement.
{"formula": "Na2Ag2PuTe4", "space_group": "C2/m", "property": "orbital make-up of the electronic states", "method": {"name": "r²SCAN+rVV10, with Löwdin's projections of the states", "program": "our DFT code", "known_error": "In our tests on 61 crystals, our DFT code and VASP agreed within 0.05 eV on a centre and 1 point on a share nine times in ten, but another choice of orbitals often changes a share by 10 to 60% of itself, and typically moves a centre by 0.1 eV, or by 0.3 for an early metal's d and 0.7 for a metal's p."}, "notes": ["Our DFT code projects the states on free atoms' orbitals, made orthogonal by Löwdin's method, and our own script averages over energy, so counts and shares are approximate.", "A shell's centre is the mean energy of the middle 80% of its filled states, over all its element's atoms, and its marks are the means around their 10% and 90% points. Its count includes its share of the bonds, so a formally empty shell has one too.", "Energies are from the Fermi level, and states are counted down to −12 eV, or −17 for Pu 6d, Te 5s and Te 5p. A shell may have gaps between its marks, so its centre is a mean and needn't be a level. Weight in a distant band can pull a mark far out, and the centre too.", "In reality the 5f states of Pu are much changed by spin–orbit coupling and by correlation, which are left out, so their figures are only a rough guide.", "Densities of states are of both spins, and are converged to about 5%, except beside narrow peaks and in dips. Those at the Fermi level are averaged over about 0.1 eV, so beside a steep edge they take in its tail.", "The rest of the states lies in shells that aren't named, such as most elements' outer s, or in no orbital, as between the atoms. Most metals' empty p shells aren't projected on, so their neighbours' counts and shares take in part of that weight.", "The d shell of Pu is wide enough to take in part of the neighbours' states, so its weight in the filled states and at the Fermi level can be too high.", "These states are calculated without spin–orbit coupling, which would split Te 5p.", "The remaining notes are on the crystal's structure and ground state.", "A partly filled 5f shell has several states in r²SCAN, and a calculation can end in one that is up to 0.1 eV per atom above the lowest, with another gap and another ranking of the magnetic orders. In our tests, r²SCAN's volumes for metals with moments on plutonium ran from 6% too small to 10% too large.", "The ground state's moments on plutonium are the spins alone, without the orbital moments that spin–orbit coupling brings. The real moments on plutonium, and their order, may be quite different, and in many such metals they vanish.", "DFT can miss strong correlation in the 5f bands of plutonium, so the real states at the Fermi level may be quite different.", "r²SCAN+rVV10 can give a metal moments that are too large, or that the real one lacks, and can choose the wrong order."], "structure": {"cell": {"a": 15.746, "b": 4.362, "c": 8.084, "beta": 113.81}, "sites": [["Na", "4i", 0.129, 0, 0.5716], ["Ag", "4i", 0.3131, 0, 0.0024], ["Pu", "2a", 0, 0, 0], ["Te", "4i", 0.2125, 0, 0.236], ["Te", "4i", 0.4963, 0, 0.2635]], "relaxed_in": "r²SCAN+rVV10", "starting_structure": "a calculated one from the Alexandria database"}, "values": {"filled_shells": {"Ag 4d": {"electrons_per_atom": 9.9, "centre_eV": -4.23, "lower_mark_eV": -4.9, "upper_mark_eV": -2.6}, "Pu 6d": {"electrons_per_atom": 2.5, "centre_eV": null, "lower_mark_eV": null, "upper_mark_eV": -1.0}, "Pu 5f": {"electrons_per_atom": 5.3, "centre_eV": -1.14, "lower_mark_eV": -2.0, "upper_mark_eV": -0.3}, "Te 5s": {"electrons_per_atom": 1.7, "centre_eV": -10.74, "lower_mark_eV": -11.1, "upper_mark_eV": -8.3}, "Te 5p": {"electrons_per_atom": 4.6, "centre_eV": -2.15, "lower_mark_eV": -4.3, "upper_mark_eV": -0.6}}, "states_at_the_fermi_level_per_eV_per_atom": 0.3, "mean_states_per_eV_per_atom_in_ranges_from_the_fermi_level": {"−1.5 to 0 eV": 0.91, "−0.3 to 0 eV": 0.39, "0 to 0.3 eV": 0.27, "0 to 1.5 eV": 0.22}, "shares_at_the_fermi_level_percent": {"Te 5p": 47, "Pu 5f": 40, "Ag 4d": 7, "Pu 6d": 4, "the rest": 2}, "states_at_the_fermi_level_per_eV_per_atom_of_its_element": {"Ag 4d": 0.095, "Pu 6d": 0.1, "Pu 5f": 1.09, "Te 5s": 0.003, "Te 5p": 0.32}}, "ground_state": {"method": "r²SCAN+rVV10", "program": "our DFT code", "energy_above_hull_meV_per_atom": 18, "magnetic_order": "antiferromagnetic"}, "notes_on_the_results": {"notes": ["Part of Pu 6d lies far down, among the s bands, which pull its lower mark down to −10.8 eV, and can pull its centre too, which comes out at −3.65 eV, so neither is given as a value.", "Within 1.5 eV of the Fermi level the density of states, per eV and atom and averaged over about 0.1 eV, is highest (1.25) at −0.90 eV. It stays above half of that from −2.43 to −0.33 eV, which reaches beyond those 1.5 eV. Unaveraged, it is under 0.002, as in a gap or a very light band, from about +0.93 to +1.63 eV.", "The remaining notes are on the crystal's structure and ground state.", "Spin–orbit coupling takes the ground state's density of states at the Fermi level from 0.30 to 0.39 per eV per atom."]}, "run_times": {"this_property": ["Our DFT code, r²SCAN+rVV10 single point with density of states (18 atoms, 9×9×9 k-mesh, 16×16×16 k-mesh for the density of states, spin-polarised): 47 min on 16 vCPUs (Intel Xeon)."]}}